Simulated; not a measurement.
{"formula": "Na4La3NpTe8", "space_group": "R-3m", "property": "Bader charges", "method": {"name": "r²SCAN+rVV10, with Bader's analysis of the density", "program": "our DFT code", "known_error": "In our tests on over 100 crystals, our DFT code's and VASP's mean charges of an element differed by 0.01 e in the median, and by about 0.3 e at most, in perchlorates, where our DFT code's match a calculation with all the electrons."}, "notes": ["A Bader charge is not an oxidation state: in a salt it's usually smaller, and in an alloy it also counts how the atoms share the space.", "Our own script averages the atoms' charges, and gives any maximum of the density on a bond between two like atoms of a non-metal or metalloid to those atoms.", "The values leave out spin–orbit coupling.", "The remaining notes are on the crystal's structure and ground state.", "A partly filled 5f shell has several states in r²SCAN, and a calculation can end in one that is up to 0.1 eV per atom above the lowest, with another gap and another ranking of the magnetic orders.", "The ground state's moments on neptunium are the spins alone, without the orbital moments that spin–orbit coupling brings. The real moments on neptunium, and their order, may be quite different, or they may vanish.", "The ground state's two gaps alone don't show whether spin–orbit coupling has inverted the bands.", "With moments on an open 5f shell, the gap in r²SCAN+rVV10 was typically one to two thirds of HSE06's in our tests, both without spin–orbit coupling, which may narrow them.", "With spin–orbit coupling a gap in r²SCAN+rVV10 is usually too narrow, unless the bands are inverted, so it needn't be nearer the real one than the gap without.", "r²SCAN+rVV10 can choose the wrong magnetic order, or give one to a crystal that really has none."], "caution": "The crystal's structure or ground state is in some doubt; see the notes after the results.", "structure": {"cell": {"a": 9.192, "c": 22.152}, "sites": [["Na", "3a", 0, 0, 0], ["Na", "9e", 0.5, 0, 0], ["La", "9d", 0.5, 0, 0.5], ["Np", "3b", 0, 0, 0.5], ["Te", "6c", 0, 0, 0.249], ["Te", "18h", 0.1645, 0.8355, 0.5813]], "relaxed_in": "r²SCAN+rVV10", "starting_structure": "a calculated one from the Alexandria database"}, "values": {"mean_charges_e": {"Na": 0.86, "La": 1.75, "Np": 1.69, "Te": -1.29}, "mean_basin_volumes_Å3": {"Na": 10.3, "La": 23.5, "Np": 24.2, "Te": 50.6}}, "ground_state": {"method": "r²SCAN+rVV10", "program": "our DFT code", "energy_above_hull_meV_per_atom": 1, "magnetic_order": "ferromagnetic", "kind_of_order_is_decided_in_this_method": false}, "notes_on_the_results": {"notes": ["The remaining notes are on the crystal's structure and ground state.", "The magnetic order is undecided, since the lowest states are too close to rank with confidence.", "The gap depends on the order: in r²SCAN+rVV10 and on the same k-points, another state, with opposed spins and no net moment, has a gap that is 0.08 eV wider.", "The magnetic order is in doubt, since the runs that ranked the orders may have filled the orbitals differently."]}, "run_times": {"this_property": ["Our DFT code, r²SCAN+rVV10 single point with Bader charges (16 atoms, 4×4×4 k-mesh, spin-polarised): 90 s on 16 vCPUs (Intel Xeon)."]}}